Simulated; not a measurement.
{"formula": "Rb2TeBr6", "space_group": "Fm-3m", "property": "relaxed structure and ground state", "method": {"name": "revPBE", "program": "dft", "in_general": "The crystal is relaxed with density functional theory in a plane-wave PAW code, using revPBE, a GGA functional, with spin. DFT starts from a learned potential's guess (PET-MAD or PET-OMat) where that lies near the starting structure, and from the starting structure too where the guess goes far. A few collinear magnetic orders are tried wherever a moment survives, and the relaxation keeps the starting symmetry unless such an order lowers it. All this is at 0 K, for perfectly ordered crystals, without zero-point energy, spin–orbit coupling, a Hubbard U or long-range dispersion forces."}, "values": {"volume_Å3_per_atom": 43.13, "density_g_per_cm3": 3.33, "formation_energy_eV_per_atom": -1.051, "band_gap_eV": 2.31, "least_direct_gap_eV": 2.45, "magnetic_order": "none"}, "structure": {"cell": {"a": 11.58}, "sites": [["Rb", "8c", 0.25, 0.25, 0.25], ["Te", "4a", 0, 0, 0], ["Br", "24e", 0.2379, 0, 0]], "relaxed_in": "revPBE", "starting_structure": "a calculated one from the Materials Project", "before_relaxation": {"space_group": "Fm-3m", "cell": {"a": 11.128}, "sites": [["Rb", "8c", 0.25, 0.25, 0.25], ["Te", "4a", 0, 0, 0], ["Br", "24e", 0.2457, 0, 0]]}}, "notes_on_the_results": {"notes": ["Relaxed Rb₂TeBr₆: space group Fm-3m, 9 atoms in the primitive cell, 43.13 Å³ per atom, 3.33 g/cm³", "Neighbours: Rb has 12 Br at 4.10 Å [RbBr₁₂ cuboctahedron]. Te has 6 Br at 2.76 Å [TeBr₆ octahedron]. Br has 1 Te at 2.76 Å and 4 Rb at 4.10 Å.", "Formation energy: −1.051 eV per atom, from bcc Rb (space group Im-3m), trigonal Te (space group P3_121) and solid Br₂ (space group Cmce).", "Magnetism: no moments survive from a start with parallel spins.", "Band gap (revPBE): 2.31 eV, indirect, from W to L. The least direct gap is 2.45 eV, at L."]}, "run_times": {"this_calculation": ["The learned potential PET-MAD, first guess at the structure, which DFT may not use (9 atoms): 13 s on 4 vCPUs (AMD EPYC).", "revPBE single point (9 atoms, 3×3×3 k-mesh, spin-polarised): 6 s on 4 vCPUs (Intel Xeon).", "revPBE relaxation, 3 runs (9 atoms): from 6 s (3×3×3 k-mesh, 6 steps) to 17 s (5×5×5 k-mesh, 2 steps) on 4 vCPUs, summing to 32 s.", "revPBE single point with band energies, 3 runs (9 atoms, 3×3×3 k-mesh): from 5 s (bands at 7 k-points) to 9 s (bands at 21 k-points) on 4 vCPUs (Intel Xeon), summing to 23 s.", "Together these used 4.9 vCPU-minutes."]}}